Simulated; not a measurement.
{"formula": "IrPSe", "space_group": "P2_13", "property": "spin–orbit splittings at the band edges", "method": {"name": "r²SCAN with spin–orbit coupling", "program": "dft", "known_error": "In our tests on 11 semiconductors with no atom heavier than tellurium, r²SCAN's split-off energies were typically 5% under the measured ones (in Carrier and Wei, arXiv:cond-mat/0403409), while its gaps are usually too narrow, and its spin splittings have had only one test against measurement (Sakano et al., arXiv:1205.3005)."}, "notes": ["The bands, and so the gap, were made self-consistent with spin–orbit coupling, with no atom moved.", "Coordinates of k are in the reciprocal axes of the conventional cell.", "The remaining notes are on the crystal's structure and ground state.", "The gap in r²SCAN is typically 20 to 30% too narrow, by our tests."], "caution": "The crystal's structure or ground state is in some doubt; see the notes after the results.", "structure": {"cell": {"a": 5.83}, "sites": [["Ir", "4a", 0.2642, 0.2642, 0.2642], ["P", "4a", 0.8649, 0.8649, 0.8649], ["Se", "4a", 0.6348, 0.6348, 0.6348]], "relaxed_in": "r²SCAN", "starting_structure": "a calculated one, made by putting other elements into a structure from the Materials Project or the Crystallography Open Database and relaxing it with the learned potential PET-OMat"}, "values": {"r²SCAN_gap_without_the_coupling_eV": 1.74, "r²SCAN_gap_with_the_coupling_eV": 1.69, "valence_top_at": "near k = (0.42, 0.42, 0)", "conduction_bottom_at": "Γ", "valence_spin_splitting_meV": 38, "conduction_spin_splitting_meV": 0, "conduction_spin_splitting_coefficient_α_eV_Å": 0.06}, "ground_state": {"method": "r²SCAN", "program": "dft", "energy_above_hull_meV_per_atom": 18, "magnetic_order": "none"}, "notes_on_the_results": {"notes": ["Without the coupling, neither edge is a threefold level that lies clear of the other bands, so no split-off energy is given.", "Spins at the valence edge: the band's two branches lie 38 meV apart. The edge lies 0.127 Å⁻¹ from M, where time reversal makes them meet, and 114 meV higher than the band there. That is more than the splitting, so the edge has been moved by something else, and no linear coefficient describes it.", "Spins at the conduction edge: the band's two branches lie within 1 meV of each other. Near Γ they part by 2αk, with a linear coefficient α of 0.06 eV Å in every direction. The spins point towards the point or away from it, in a radial pattern. Their component along any one axis makes up at most 33% of their squared length, with each direction of k weighted by its splitting squared. Rashba's pattern makes up 0% of the spins' squared length, with the same weights.", "The remaining notes are on the crystal's structure and ground state.", "The crystal lies 18 meV per atom above another structure of this formula, one from our own calculations in space group Pca2_1."]}, "run_times": {"this_property": ["r²SCAN+SOC single point with band energies (12 atoms, 54 k-points, with a search for the band edges over many further k-points): 22 s on 16 vCPUs (AMD EPYC)."]}}